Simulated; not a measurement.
{"formula": "Bi2O2(SeO3)", "space_group": "Aem2", "property": "spin–orbit splittings at the band edges", "method": {"name": "r²SCAN with spin–orbit coupling", "program": "dft", "known_error": "In our tests on 11 semiconductors with no atom heavier than tellurium, r²SCAN's split-off energies were typically 5% under the measured ones (in Carrier and Wei, arXiv:cond-mat/0403409), while its gaps are usually too narrow, and its spin splittings have had only one test against measurement (Sakano et al., arXiv:1205.3005)."}, "notes": ["The bands, and so the gap, were made self-consistent with spin–orbit coupling, with no atom moved.", "Coordinates of k are in the reciprocal axes of the conventional cell.", "The remaining notes are on the crystal's structure and ground state.", "Without spin–orbit coupling, a wide gap in r²SCAN+rVV10 of an oxide of Bi is typically within about 10% of the measured edge of absorption.", "With spin–orbit coupling a gap in r²SCAN+rVV10 is usually too narrow, so it needn't be nearer the real one than the gap without."], "caution": "The crystal's structure or ground state is in some doubt; see the notes after the results.", "values": {"r²SCAN_gap_without_the_coupling_eV": 3.35, "r²SCAN_gap_with_the_coupling_eV": 3.0, "valence_top_at": "near k = (0.5, 1, 0.17)", "conduction_bottom_at": "near k = (0.42, 0.17, 0)", "valence_spin_splitting_meV": 0, "conduction_spin_splitting_meV": 56, "conduction_spin_splitting_coefficient_α_eV_Å": 0.39}, "structure": {"cell": {"a": 11.324, "b": 16.244, "c": 5.475}, "sites": [["Bi", "4c", 0.1193, 0.25, 0], ["Bi", "4c", 0.379, 0.25, 0.4682], ["Bi", "8d", 0.1113, 0.0851, 0.4653], ["Se", "8d", 0.3599, 0.0852, 0.9533], ["O", "4a", 0, 0, 0.2499], ["O", "4c", 0.2045, 0.25, 0.3635], ["O", "8d", 0.0109, 0.1625, 0.1958], ["O", "8d", 0.2301, 0.0548, 0.0796], ["O", "8d", 0.3029, 0.1565, 0.7525], ["O", "8d", 0.4221, 0.1452, 0.1732]], "relaxed_in": "r²SCAN+rVV10", "starting_structure": "a measured one from the Crystallography Open Database"}, "ground_state": {"method": "r²SCAN+rVV10", "program": "dft", "energy_above_hull_meV_per_atom": 0, "magnetic_order": "none"}, "notes_on_the_results": {"notes": ["Without the coupling, neither edge is a threefold level that lies clear of the other bands, so no split-off energy is given.", "Spins at the valence edge: the band's two branches lie within 1 meV of each other. The edge lies 0.191 Å⁻¹ from the zone-boundary point k = (0.5, 1, 0), where time reversal makes them meet, and 4.2 meV higher than the band there. That is more than the splitting, so the edge has been moved by something else, and no linear coefficient describes it.", "Spins at the conduction edge: the band's two branches lie 56 meV apart. The edge lies 0.079 Å⁻¹ from the zone-boundary point k = (0.5, 0, 0), where time reversal makes them meet, and 11 meV lower than the band there. Near that point they part by 2αk, with a linear coefficient α of 0.39 eV Å along [0 1 0], 0.29 along [1 0 0], and next to nothing at right angles to both. The spins turn the opposite way to k as k goes round the point, in Dresselhaus's pattern. Their component along any one axis makes up at most 52% of their squared length, with each direction of k weighted by its splitting squared. By the same measure, Rashba's pattern makes up 0%.", "The remaining notes are on the crystal's structure and ground state.", "The ground state's band edges weren't searched for again with spin–orbit coupling, so its gap with that may be too wide."]}, "run_times": {"this_property": ["r²SCAN single point, 2 runs (32 atoms): 33 s (24 k-points) and 1.7 min (96 k-points) on 4 vCPUs (Intel Xeon 6975P-C).", "r²SCAN single point with band energies, 3 runs (32 atoms, 24 k-points): from 38 s (bands at 15 k-points) to 1.9 min (bands at 50 k-points) on 4 vCPUs, summing to 4.2 min.", "r²SCAN+SOC single point with band energies (32 atoms, 24 k-points, with a search for the band edges over many further k-points): 2.3 min on 16 vCPUs (AMD EPYC).", "Together these used 62 vCPU-minutes."]}}